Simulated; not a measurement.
{"material": "amorphous GeO₂ on monolayer MoSe₂", "family": "amorphous insulators on monolayer channels", "design": {"channel": "MoSe2", "host": "Ge", "guest": null, "share": 0.4, "nitrogen": 0}, "what": "one periodic stack of amorphous GeO₂ and monolayer MoSe₂, with two interfaces", "formula": "Mo12Ge45H8O94Se24", "method": "A stack is periodic, with one perfect trigonal prismatic sheet of 12 formula units between the two faces of a film of the insulator. The film was melted and quenched alone by the learned potential PET-MAD, with every mass set to 25 u, and four hydrogens on each face, which extra anions balance (two H₂O in an oxide). Restraints kept it within 21 Å, the anions apart, and each hydrogen on an anion near its face. That potential, with D3's dispersion, laid the sheet on the film and set the stack's height. Then r²SCAN+rVV10 relaxed its atoms for up to about eight steps at Γ, and r²SCAN at one other k-point lined up the sheet and the film's middle by the potentials at their atoms. The insulator's edges are medians over 6 cells of the glass alone, which PET-MAD quenched and r²SCAN relaxed. They are from PBE0 with 1/ε∞ of exact exchange, in one snapshot of PET-MAD's zero-point and 300 K vibrations. The sheet is cut from the 2H crystal, as r²SCAN+rVV10 relaxes that. Its edges are the free sheet's in HSE06, each moved as spin–orbit coupling moves r²SCAN's. The code is our DFT code, but for the crystal, the spin–orbit shifts and the glass's ε∞, which are VASP's.", "check_against_measurements": {"summary": "This method failed its check, against 20 barriers for holes by photoemission on MoS₂ and WS₂ of one or more layers. A change of insulator was 1.31 eV off (root mean square), where 0.5 was allowed and predicting no change gives 1.28. The values were 1.0 eV off, and the worst, one each of TiO₂ and ZnO, 2.5 eV. Three changes of channel on silica were 0.95 eV off, against 0.57. Six conduction edges by internal photoemission were from 0.4 eV too low to 1.4 eV too high. These figures are from before hydrogen was tethered to the anions in the melt. The channel's gap, which the barrier for electrons subtracts, is unchecked, as are the density, the permittivity and the bonds.", "properties": {}}, "caveats": ["The barriers rest on the dipoles of the film's faces, which the potential and the assumed amount of hydrogen set, and the standard errors leave that out. The potential feels no long-range field, and nothing keeps a film unpolarised. So a stack's barriers are for the film's middle, between faces whose own can differ by 2 eV. An insulator that is grown on a sheet may meet it quite differently, and its screening of the sheet's gap isn't included.", "A stack has a gap if r²SCAN gives it over 0.3 eV at its one k-point. The others are averaged in, and the mean is unsound if they are the majority.", "By our own rule, a cell is partly crystallised if its cations' strongest Bragg peak is over half a perfect crystal's. Glassy ones have 0.15 to 0.4 of it, and some lie between.", "The hybrid's gaps of these glasses can miss those of real films by about 2 eV either way. Silica's is 9.9 eV against a measured 8.9 (Afanas'ev and Stesmans, 2000).", "The quick quench leaves defects in some films, such as molecules of water, or silicon with under four anions."], "this_stack": {"electron_barrier_ev": -0.292, "hole_barrier_ev": 5.138, "r2scan_gap_at_one_k_point_ev": 0.151}, "mean_of_all_stacks": {"electron_barrier_ev": 0.182, "hole_barrier_ev": 4.664, "percent_with_a_gap": 81.25}, "partly_crystallised": false, "strongest_bragg_peak_of_the_cations": 0.156, "closest_pair_across_without_hydrogen": {"atoms": "Se–O", "angstrom": 3.11}, "hydrogens_on_no_anion": 0, "oxygens_with_two_or_more_hydrogens": 1, "quench_ps": 14.7, "structure_from_learned_potential": {"lattice_angstrom": [[11.46, 0.0, 0.0], [-5.73, 9.924, 0.0], [0.0, 0.0, 28.276]], "sites_fractional": [["Mo", 0.1636, 0.6684, 0.064], ["Se", 0.8293, 0.3345, 0.005], ["Se", 0.8302, 0.3334, 0.1219], ["Mo", 0.3287, 0.0001, 0.0652], ["Se", 0.9963, 0.6684, 0.0059], ["Se", 0.9967, 0.6667, 0.123], ["Mo", 0.1628, 0.1676, 0.0648], ["Se", 0.8308, 0.8343, 0.0057], ["Se", 0.8291, 0.8352, 0.1234], ["Mo", 0.3315, 0.5017, 0.0639], ["Se", 0.9975, 0.1671, 0.0052], ["Se", 0.9955, 0.1689, 0.1221], ["Mo", 0.4974, 0.8347, 0.0641], ["Se", 0.1649, 0.5024, 0.0051], ["Se", 0.1637, 0.5012, 0.1213], ["Mo", 0.4962, 0.3344, 0.065], ["Se", 0.1615, 0.9997, 0.007], ["Se", 0.1621, 0.0012, 0.1239], ["Mo", 0.6641, 0.6688, 0.0643], ["Se", 0.3303, 0.3333, 0.0059], ["Se", 0.3296, 0.3354, 0.1233], ["Mo", 0.8303, 0.001, 0.0638], ["Se", 0.4981, 0.6688, 0.0053], ["Se", 0.4973, 0.6683, 0.1225], ["Mo", 0.6634, 0.1675, 0.0638], ["Se", 0.33, 0.8357, 0.0058], ["Se", 0.3302, 0.8332, 0.1229], ["Mo", 0.8301, 0.5009, 0.0643], ["Se", 0.4942, 0.1662, 0.0069], ["Se", 0.4972, 0.1677, 0.1232], ["Mo", 0.9954, 0.8338, 0.0653], ["Se", 0.6628, 0.501, 0.0064], ["Se", 0.664, 0.502, 0.1231], ["Mo", 0.9967, 0.3343, 0.0632], ["Se", 0.6636, 0.001, 0.0051], ["Se", 0.6643, 0.0023, 0.1219], ["Ge", 0.8925, 0.6731, 0.3608], ["Ge", 0.2685, 0.1195, 0.6628], ["Ge", 0.4518, 0.8722, 0.3388], ["O", 0.8665, 0.1198, 0.4804], ["Ge", 0.081, 0.5106, 0.2378], ["Ge", 0.5177, 0.7445, 0.2518], ["Ge", 0.7423, 0.1648, 0.7439], ["O", 0.0427, 0.1075, 0.2271], ["O", 0.7463, 0.0848, 0.562], ["O", 0.8167, 0.3524, 0.741], ["O", 0.472, 0.4002, 0.8398], ["O", 0.2771, 0.3089, 0.2728], ["Ge", 0.919, 0.8827, 0.4449], ["Ge", 0.2665, 0.5568, 0.758], ["Ge", 0.9913, 0.4593, 0.7101], ["O", 0.3154, 0.2266, 0.3636], ["O", 0.8783, 0.934, 0.6608], ["O", 0.8006, 0.5823, 0.7306], ["O", 0.7959, 0.6957, 0.3178], ["Ge", 0.4616, 0.9964, 0.4404], ["O", 0.5941, 0.8678, 0.5009], ["Ge", 0.865, 0.2172, 0.3262], ["O", 0.268, 0.0706, 0.541], ["O", 0.6211, 0.6694, 0.2465], ["O", 0.6021, 0.3148, 0.9095], ["O", 0.0262, 0.2426, 0.314], ["O", 0.7431, 0.108, 0.8012], ["O", 0.4322, 0.6187, 0.6238], ["O", 0.175, 0.9939, 0.8196], ["O", 0.3361, 0.9056, 0.7724], ["O", 0.9137, 0.4663, 0.2232], ["Ge", 0.1993, 0.4405, 0.4057], ["Ge", 0.7778, 0.3354, 0.6272], ["O", 0.6648, 0.1638, 0.6382], ["O", 0.3253, 0.6594, 0.5374], ["Ge", 0.7623, 0.594, 0.6696], ["O", 0.3323, 0.6715, 0.7116], ["O", 0.8961, 0.9878, 0.4053], ["O", 0.0599, 0.9964, 0.4777], ["O", 0.3547, 0.8612, 0.4774], ["Ge", 0.4136, 0.3859, 0.7812], ["O", 0.5338, 0.3727, 0.745], ["O", 0.2067, 0.6709, 0.6224], ["O", 0.5258, 0.4704, 0.3243], ["O", 0.5698, 0.2806, 0.4041], ["Ge", 0.7117, 0.4195, 0.5346], ["Ge", 0.3151, 0.0254, 0.8539], ["O", 0.296, 0.0905, 0.9073], ["O", 0.7031, 0.4247, 0.6528], ["O", 0.7618, 0.4449, 0.4761], ["O", 0.7144, 0.4037, 0.8179], ["O", 0.6668, 0.2004, 0.2314], ["Ge", 0.3525, 0.3661, 0.3277], ["Ge", 0.2365, 0.7266, 0.6802], ["O", 0.6942, 0.7809, 0.5773], ["O", 0.6496, 0.6539, 0.67], ["O", 0.6062, 0.1053, 0.4746], ["O", 0.5124, 0.7726, 0.314], ["O", 0.1086, 0.5238, 0.395], ["O", 0.5202, 0.5737, 0.5138], ["Ge", 0.3645, 0.8127, 0.8154], ["O", 0.1311, 0.5257, 0.2969], ["O", 0.5521, 0.2746, 0.5389], ["O", 0.3728, 0.6472, 0.2225], ["Ge", 0.7043, 0.0456, 0.5022], ["O", 0.4662, 0.9297, 0.575], ["O", 0.0419, 0.8454, 0.2309], ["O", 0.826, 0.3421, 0.3109], ["O", 0.5788, 0.1205, 0.7293], ["O", 0.3774, 0.306, 0.4622], ["O", 0.174, 0.6638, 0.2096], ["O", 0.1412, 0.9547, 0.6516], ["O", 0.7651, 0.9133, 0.8596], ["O", 0.7458, 0.8891, 0.755], ["O", 0.4704, 0.1511, 0.8288], ["O", 0.8448, 0.2037, 0.3871], ["O", 0.3474, 0.0511, 0.4266], ["Ge", 0.3974, 0.2175, 0.4141], ["Ge", 0.6966, 0.9344, 0.8081], ["O", 0.9837, 0.8889, 0.5695], ["O", 0.7557, 0.0686, 0.2972], ["O", 0.684, 0.4553, 0.2552], ["O", 0.2487, 0.2578, 0.7762], ["Ge", 0.1241, 0.0983, 0.7933], ["O", 0.0878, 0.3648, 0.2209], ["Ge", 0.6812, 0.4427, 0.4233], ["Ge", 0.5625, 0.3161, 0.8504], ["Ge", 0.977, 0.8769, 0.631], ["O", 0.0801, 0.1621, 0.5619], ["Ge", 0.622, 0.0157, 0.6055], ["O", 0.5959, 0.9106, 0.2254], ["O", 0.3269, 0.8798, 0.8652], ["Ge", 0.433, 0.8275, 0.5235], ["O", 0.2837, 0.7777, 0.3541], ["Ge", 0.704, 0.4278, 0.7576], ["O", 0.0217, 0.1195, 0.8353], ["O", 0.7353, 0.5724, 0.5567], ["Ge", 0.108, 0.2564, 0.2595], ["O", 0.2896, 0.4601, 0.3539], ["Ge", 0.1384, 0.625, 0.3442], ["O", 0.956, 0.7844, 0.4081], ["O", 0.1, 0.4232, 0.7433], ["O", 0.5238, 0.8309, 0.8134], ["O", 0.3289, 0.5255, 0.4474], ["O", 0.8546, 0.139, 0.7098], ["Ge", 0.6555, 0.5734, 0.2857], ["Ge", 0.2026, 0.292, 0.5966], ["Ge", 0.7684, 0.3645, 0.256], ["O", 0.3981, 0.5239, 0.7661], ["O", 0.1708, 0.4241, 0.597], ["Ge", 0.4, 0.2149, 0.5672], ["O", 0.8062, 0.509, 0.3817], ["Ge", 0.623, 0.047, 0.2607], ["O", 0.7872, 0.7782, 0.4826], ["O", 0.0252, 0.679, 0.3294], ["Ge", 0.6013, 0.7398, 0.6298], ["Ge", 0.9311, 0.149, 0.4231], ["Ge", 0.4048, 0.012, 0.7243], ["O", 0.9128, 0.7057, 0.6427], ["O", 0.4085, 0.1683, 0.626], ["O", 0.9351, 0.3877, 0.655], ["O", 0.4802, 0.9981, 0.2966], ["O", 0.0317, 0.0281, 0.7415], ["O", 0.595, 0.5348, 0.4254], ["O", 0.2041, 0.2297, 0.6545], ["O", 0.8163, 0.381, 0.5682], ["O", 0.3597, 0.3437, 0.5705], ["Ge", 0.2891, 0.5958, 0.5944], ["Ge", 0.4517, 0.4846, 0.4618], ["Ge", 0.8783, 0.9968, 0.7171], ["O", 0.2512, 0.6398, 0.8083], ["O", 0.1003, 0.2751, 0.4261], ["O", 0.3297, 0.1121, 0.7192], ["O", 0.0741, 0.6369, 0.7089], ["Ge", 0.0992, 0.0316, 0.5369], ["O", 0.345, 0.9011, 0.6761], ["O", 0.528, 0.9524, 0.3921], ["O", 0.6194, 0.8974, 0.6468], ["Ge", 0.6887, 0.6818, 0.5293], ["H", 0.0974, 0.8042, 0.227], ["H", 0.2739, 0.6766, 0.2146], ["H", 0.9814, 0.7949, 0.2563], ["H", 0.0648, 0.0403, 0.2378], ["H", 0.6255, 0.3978, 0.926], ["H", 0.3733, 0.1178, 0.9277], ["H", 0.8611, 0.9794, 0.8593], ["H", 0.0135, 0.1971, 0.8276]]}, "structure_after_r2scan": {"lattice_angstrom": [[11.46, 0.0, 0.0], [-5.73, 9.924, 0.0], [0.0, 0.0, 28.276]], "sites_fractional": [["Mo", 0.1263, 0.6687, 0.0636], ["Se", 0.7932, 0.3351, 0.0044], ["Se", 0.792, 0.3336, 0.1217], ["Mo", 0.2914, 0.0005, 0.0643], ["Se", 0.9596, 0.6689, 0.0051], ["Se", 0.9598, 0.6674, 0.1229], ["Mo", 0.1257, 0.1683, 0.0643], ["Se", 0.7932, 0.8349, 0.0051], ["Se", 0.7921, 0.8355, 0.123], ["Mo", 0.2936, 0.5017, 0.0638], ["Se", 0.9601, 0.1676, 0.0047], ["Se", 0.9583, 0.1686, 0.1226], ["Mo", 0.4596, 0.8351, 0.0635], ["Se", 0.1271, 0.5021, 0.0048], ["Se", 0.1253, 0.5012, 0.1214], ["Mo", 0.4584, 0.3346, 0.0642], ["Se", 0.1242, 0.0007, 0.0059], ["Se", 0.1253, 0.0011, 0.1233], ["Mo", 0.6263, 0.6692, 0.0638], ["Se", 0.2922, 0.3343, 0.0053], ["Se", 0.2925, 0.3353, 0.1233], ["Mo", 0.7928, 0.0017, 0.0635], ["Se", 0.4597, 0.6684, 0.0049], ["Se", 0.4602, 0.6691, 0.1226], ["Mo", 0.626, 0.1681, 0.063], ["Se", 0.2926, 0.8354, 0.0049], ["Se", 0.2929, 0.8344, 0.1226], ["Mo", 0.7935, 0.5015, 0.0636], ["Se", 0.4567, 0.1667, 0.0058], ["Se", 0.4599, 0.1678, 0.1227], ["Mo", 0.9586, 0.8342, 0.0644], ["Se", 0.6257, 0.5015, 0.0056], ["Se", 0.6268, 0.502, 0.1226], ["Mo", 0.9592, 0.3342, 0.0631], ["Se", 0.6262, 0.0012, 0.0044], ["Se", 0.6263, 0.0029, 0.1219], ["Ge", 0.9028, 0.6679, 0.3618], ["Ge", 0.2709, 0.115, 0.662], ["Ge", 0.4777, 0.8711, 0.3399], ["O", 0.873, 0.1126, 0.4784], ["Ge", 0.0918, 0.5134, 0.2396], ["Ge", 0.5308, 0.7365, 0.256], ["Ge", 0.7491, 0.1668, 0.7433], ["O", 0.0549, 0.1139, 0.2251], ["O", 0.755, 0.0813, 0.5613], ["O", 0.8246, 0.3534, 0.7414], ["O", 0.4739, 0.4005, 0.8384], ["O", 0.2919, 0.3069, 0.273], ["Ge", 0.926, 0.8834, 0.4452], ["Ge", 0.2758, 0.5619, 0.7568], ["Ge", 0.9988, 0.4657, 0.71], ["O", 0.3208, 0.2292, 0.3659], ["O", 0.8824, 0.9326, 0.6595], ["O", 0.8068, 0.5779, 0.7294], ["O", 0.8111, 0.6854, 0.3159], ["Ge", 0.4709, 0.9939, 0.4403], ["O", 0.5989, 0.8631, 0.5027], ["Ge", 0.8804, 0.2152, 0.324], ["O", 0.28, 0.0734, 0.5404], ["O", 0.6296, 0.6574, 0.2473], ["O", 0.6033, 0.3179, 0.9103], ["O", 0.0435, 0.243, 0.3145], ["O", 0.7408, 0.1052, 0.8001], ["O", 0.4391, 0.6178, 0.6234], ["O", 0.1845, 0.9966, 0.8147], ["O", 0.3455, 0.9064, 0.7701], ["O", 0.9238, 0.464, 0.223], ["Ge", 0.214, 0.4414, 0.4056], ["Ge", 0.7843, 0.337, 0.626], ["O", 0.6724, 0.1646, 0.6367], ["O", 0.3296, 0.6578, 0.5375], ["Ge", 0.7655, 0.592, 0.6693], ["O", 0.3433, 0.6787, 0.7109], ["O", 0.9172, 0.992, 0.4037], ["O", 0.0737, 0.9911, 0.4765], ["O", 0.3611, 0.8599, 0.4775], ["Ge", 0.4191, 0.3875, 0.7798], ["O", 0.5392, 0.376, 0.7431], ["O", 0.2138, 0.6705, 0.6228], ["O", 0.5387, 0.4686, 0.3276], ["O", 0.5788, 0.2768, 0.4007], ["Ge", 0.7274, 0.4182, 0.5317], ["Ge", 0.3185, 0.0284, 0.8528], ["O", 0.2838, 0.0915, 0.9033], ["O", 0.7059, 0.425, 0.6496], ["O", 0.7728, 0.4206, 0.4736], ["O", 0.7166, 0.4037, 0.8178], ["O", 0.6797, 0.1905, 0.2291], ["Ge", 0.3641, 0.367, 0.3277], ["Ge", 0.246, 0.7328, 0.68], ["O", 0.7065, 0.7735, 0.5795], ["O", 0.6532, 0.6526, 0.6716], ["O", 0.6125, 0.1017, 0.4761], ["O", 0.5497, 0.7791, 0.3182], ["O", 0.1287, 0.5309, 0.3985], ["O", 0.5307, 0.5749, 0.5145], ["Ge", 0.3717, 0.8159, 0.8146], ["O", 0.1128, 0.5138, 0.3013], ["O", 0.5673, 0.2774, 0.5423], ["O", 0.3715, 0.6379, 0.2378], ["Ge", 0.7125, 0.0407, 0.5014], ["O", 0.4722, 0.9288, 0.5754], ["O", 0.0619, 0.874, 0.2388], ["O", 0.828, 0.3301, 0.3097], ["O", 0.5871, 0.1313, 0.7278], ["O", 0.3978, 0.3054, 0.4636], ["O", 0.1853, 0.6737, 0.2164], ["O", 0.1447, 0.9486, 0.6522], ["O", 0.7636, 0.906, 0.859], ["O", 0.754, 0.8902, 0.7544], ["O", 0.4753, 0.1538, 0.8289], ["O", 0.858, 0.2028, 0.3854], ["O", 0.3577, 0.0494, 0.4261], ["Ge", 0.4085, 0.216, 0.4135], ["Ge", 0.7022, 0.9348, 0.8073], ["O", 0.9948, 0.8921, 0.569], ["O", 0.7785, 0.0657, 0.2942], ["O", 0.6855, 0.4388, 0.2562], ["O", 0.2524, 0.2621, 0.7745], ["Ge", 0.1304, 0.0993, 0.7895], ["O", 0.1063, 0.3727, 0.2228], ["Ge", 0.6973, 0.4344, 0.4216], ["Ge", 0.5656, 0.3187, 0.8515], ["Ge", 0.9816, 0.8756, 0.6302], ["O", 0.0918, 0.1649, 0.5582], ["Ge", 0.63, 0.0157, 0.6046], ["O", 0.6069, 0.8975, 0.226], ["O", 0.3315, 0.8834, 0.8633], ["Ge", 0.4382, 0.8261, 0.5238], ["O", 0.3087, 0.7726, 0.3528], ["Ge", 0.7073, 0.4247, 0.7575], ["O", 0.0117, 0.112, 0.826], ["O", 0.7583, 0.5777, 0.5484], ["Ge", 0.1236, 0.259, 0.259], ["O", 0.2993, 0.4616, 0.3526], ["Ge", 0.1544, 0.6281, 0.3467], ["O", 0.9346, 0.7585, 0.4143], ["O", 0.1106, 0.4292, 0.7407], ["O", 0.5288, 0.8294, 0.8114], ["O", 0.3482, 0.5234, 0.4461], ["O", 0.8593, 0.1383, 0.7087], ["Ge", 0.6652, 0.5618, 0.2859], ["Ge", 0.2103, 0.2912, 0.5951], ["Ge", 0.7774, 0.3549, 0.2538], ["O", 0.4056, 0.5268, 0.7647], ["O", 0.1783, 0.423, 0.5974], ["Ge", 0.4111, 0.2171, 0.5674], ["O", 0.8211, 0.5001, 0.3794], ["Ge", 0.641, 0.0397, 0.2592], ["O", 0.7959, 0.8061, 0.4864], ["O", 0.0567, 0.7048, 0.3391], ["Ge", 0.6082, 0.7387, 0.6301], ["Ge", 0.9445, 0.1508, 0.4217], ["Ge", 0.414, 0.0171, 0.7233], ["O", 0.9139, 0.7037, 0.6411], ["O", 0.4127, 0.1656, 0.626], ["O", 0.9397, 0.3914, 0.6554], ["O", 0.5045, 0.9967, 0.2982], ["O", 0.0399, 0.0269, 0.7377], ["O", 0.6222, 0.5359, 0.4304], ["O", 0.2043, 0.2227, 0.6525], ["O", 0.8313, 0.3844, 0.5677], ["O", 0.3705, 0.3459, 0.5711], ["Ge", 0.2951, 0.5952, 0.5947], ["Ge", 0.4701, 0.4834, 0.4621], ["Ge", 0.8842, 0.9972, 0.7159], ["O", 0.2582, 0.6432, 0.807], ["O", 0.1125, 0.2781, 0.4282], ["O", 0.3328, 0.1121, 0.7188], ["O", 0.0834, 0.644, 0.7085], ["Ge", 0.1105, 0.0319, 0.5355], ["O", 0.3563, 0.907, 0.6746], ["O", 0.5441, 0.9499, 0.3947], ["O", 0.6264, 0.8969, 0.646], ["Ge", 0.7, 0.6849, 0.528], ["H", 0.1234, 0.8405, 0.2338], ["H", 0.2808, 0.6858, 0.2224], ["H", 0.999, 0.8151, 0.2622], ["H", 0.0727, 0.0427, 0.2353], ["H", 0.6181, 0.3965, 0.9284], ["H", 0.3479, 0.1129, 0.929], ["H", 0.8604, 0.9661, 0.8608], ["H", 0.0476, 0.1954, 0.8434]]}, "definitions": "The barrier for holes is the channel's valence edge less the insulator's, and that for electrons is the insulator's conduction edge less the channel's. By our own rule, the glass's valence edge passes over one filled level for every 20 anions, which in oxides usually puts it 0.2 to 0.7 eV under the highest, and with nitrogen can put it further. Its conduction edge passes over up to as many empty levels that are spread over fewer than ten atoms.", "run_times": ["r²SCAN and HSE06 on the channel in our DFT code, 2 runs (3 to 12 atoms): 10 to 58 s each on 16 vCPUs (AMD EPYC).", "melt, quench and vibrations of the glass with PET-MAD, 6 runs (114 atoms): 2,234 to 2,953 s each on 4 vCPUs (AMD EPYC).", "r²SCAN relaxation of the glass in our DFT code, 6 runs (114 atoms): 148 to 634 s each on 16 vCPUs (AMD EPYC, Intel Xeon).", "levels of the glass in our DFT code, once with HSE06 and twice with dielectric-dependent PBE0, 6 runs (114 atoms): 408 to 4,064 s each on 16 vCPUs (AMD EPYC, Intel Xeon).", "melt and quench of the film with PET-MAD, 16 runs (147 atoms): 1,257 to 2,269 s each on 4 vCPUs (AMD EPYC, Intel Xeon).", "relaxation of the sheet on the film with PET-MAD and D3, 16 runs (183 atoms): 307 to 753 s each on 4 vCPUs (AMD EPYC, Intel Xeon).", "r²SCAN+rVV10 relaxation of the stack in our DFT code, 16 runs (183 atoms): 97 to 170 s each on 16 vCPUs (AMD EPYC)."]}